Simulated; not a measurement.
{"formula": "K3BiO4", "space_group": "P-1", "property": "lattice thermal conductivity", "of": {"temperature_K": 300}, "method": {"name": "the phonons' Boltzmann equation with three-phonon, four-phonon and isotope scattering, and wave-like tunnelling between branches, on forces from r²SCAN", "program": "The DFT code, phono3py 4.13 and FourPhonon 1.3, with our own scripts for the force constants", "known_error": "In our test of r²SCAN near 300 K on 7 crystals with such strongly damped phonons, it was typically a factor of 1.4 from the measured value, and mostly too low."}, "notes": ["The conductivity is a mean over directions, for the perfect lattice as it is at 0 K, whether or not that survives to this temperature.", "The force constants were fitted to the forces in 142 randomly displaced supercells, with Born charges found by perturbation theory with r²SCAN.", "The strongest bonds set the cubic forces' share, which says little of a loosely held atom.", "The carriers' medians are weighted by the heat that each mode carries, and that of the free path needn't be the product of the other two. These medians follow whichever modes still carry the heat, so more scattering can raise them.", "Branches are counted from the lowest at each wavevector.", "The phonons' mesh has 441 wavevectors, and a listed mode's share of the heat is that of all its equivalent wavevectors together. The modes nearest Γ also stand for the longer waves that the mesh misses, so their shares, and those of the lowest frequencies, depend on the mesh. The four-phonon rates are sampled at random, so the lifetime and share of a mode that is scattered mostly that way can be far off.", "Tunnelling between branches is in the conductivity, and is left out of the shares of the heat and of the medians.", "An element's sites are numbered in the order in which the structure lists them.", "Wavevectors q are in the reciprocal axes of the conventional cell.", "The vibrations are calculated without spin–orbit coupling, which can shift them with such heavy atoms.", "The remaining notes are on the crystal's structure and ground state.", "The gap in r²SCAN is typically 20 to 30% too narrow, by our tests."], "caution": "Some of these results are doubtful; see the notes after them.", "structure": {"cell": {"a": 6.45, "b": 6.606, "c": 7.671, "alpha": 101.11, "beta": 97.25, "gamma": 105.76}, "sites": [["K", "2i", 0.1455, 0.2719, 0.4658], ["K", "2i", 0.1693, 0.2776, 0.9803], ["K", "2i", 0.3361, 0.7314, 0.8334], ["Bi", "2i", 0.3465, 0.8013, 0.3143], ["O", "2i", 0.0559, 0.5602, 0.2711], ["O", "2i", 0.2643, 0.9769, 0.144], ["O", "2i", 0.3167, 0.9459, 0.5735], ["O", "2i", 0.4798, 0.3969, 0.7713]], "relaxed_in": "r²SCAN", "starting_structure": "a measured one from the Crystallography Open Database"}, "values": {"conductivity_W_per_m_K": 1.2, "conductivity_by_axis_W_per_m_K": {"a": 1.2, "b": 1.2, "c": 1.0}, "principal_conductivities_W_per_m_K": [0.93, 1.1, 1.4], "isotopically_pure_conductivity_W_per_m_K": 1.2, "conductivity_in_100_nm_grains_W_per_m_K": 0.99, "conductivity_by_axis_within_one_100_nm_grain_W_per_m_K": {"a": 0.99, "b": 1.0, "c": 0.9}, "frequency_below_which_heat_is_carried_in_100_nm_grains_cm-1": {"50%": 39, "90%": 165}, "percent_of_heat_by_the_lowest_three_branches_in_100_nm_grains": 71, "lattice_thermal_diffusivity_mm2_per_s": 0.61, "isochoric_heat_capacity_MJ_per_m3_K": 1.91, "heat_carriers": {"median_free_path_nm": 14, "median_speed_km_per_s": 2.0, "median_lifetime_ps": 6.5, "percent_of_heat_capacity_that_carries_half_the_heat": 0.62}, "frequency_below_which_heat_is_carried_cm-1": {"50%": 35, "90%": 144}, "percent_of_heat_by_frequency_cm-1": {"0 to 50": 71, "50 to 100": 13, "100 to 150": 6, "150 to 200": 2, "200 to 250": 1, "250 to 300": 1, "over 300": 5}, "percent_of_heat_by_branch": {"1": 23, "2": 31, "3": 23, "4": 2, "5": 2, "6": 1, "7 to 48": 18}, "modes_that_carry_the_most_heat": [{"branch": 3, "at": "q = (1/9, 0, 0)", "equivalent_wavevectors": 2, "frequency_cm-1": 26, "speed_km_per_s": 4.2, "lifetime_ps": 17, "percent_of_heat": 3.4}, {"branch": 3, "at": "q = (0, 0, 1/7)", "equivalent_wavevectors": 2, "frequency_cm-1": 24, "speed_km_per_s": 3.7, "lifetime_ps": 16, "percent_of_heat": 2.7}, {"branch": 2, "at": "q = (1/9, 0, 0)", "equivalent_wavevectors": 2, "frequency_cm-1": 15, "speed_km_per_s": 2.5, "lifetime_ps": 38, "percent_of_heat": 2.6}, {"branch": 3, "at": "q = (0, 1/7, 0)", "equivalent_wavevectors": 2, "frequency_cm-1": 32, "speed_km_per_s": 3.9, "lifetime_ps": 12, "percent_of_heat": 2.6}, {"branch": 2, "at": "q = (0, 0, 1/7)", "equivalent_wavevectors": 2, "frequency_cm-1": 14, "speed_km_per_s": 2.2, "lifetime_ps": 36, "percent_of_heat": 2.2}, {"branch": 2, "at": "q = (1/9, −1/7, 0)", "equivalent_wavevectors": 2, "frequency_cm-1": 19, "speed_km_per_s": 2.3, "lifetime_ps": 27, "percent_of_heat": 1.9}, {"branch": 1, "at": "q = (1/9, 0, 0)", "equivalent_wavevectors": 2, "frequency_cm-1": 12, "speed_km_per_s": 2.0, "lifetime_ps": 42, "percent_of_heat": 1.9}, {"branch": 3, "at": "q = (1/9, −1/7, 0)", "equivalent_wavevectors": 2, "frequency_cm-1": 33, "speed_km_per_s": 3.8, "lifetime_ps": 9.7, "percent_of_heat": 1.9}], "heat_capacity_weighted_anharmonic_linewidth_percent_of_frequency": 5.7, "cubic_forces_at_classical_thermal_displacements_percent_of_harmonic": 20, "four_phonon_percent_of_heat_carrying_phonons_scattering": 17, "tunnelling_percent_of_conductivity": 25}, "ground_state": {"method": "r²SCAN", "program": "dft", "energy_above_hull_meV_per_atom": 0, "magnetic_order": "none"}, "notes_on_the_results": {"notes": ["The direction of the lowest principal value lies 42° from c.", "The conductivity would be 18% higher without four-phonon scattering, and unchanged in the relaxation-time approximation.", "Our own correction for the longest sound waves, which phono3py's mesh samples poorly, gives 12% of the conductivity.", "The grains' walls are taken to scatter every phonon. The conductivity in grains includes 0.29 W/(m K) of tunnelling, which was calculated again with the walls' scattering added to the modes' widths. The values by axis within one grain include tunnelling.", "Tunnelling isn't calculated again for the mean values without four-phonon scattering and with one isotope of each element, but is held at 0.29 W/(m K).", "By the fitted force constants, the lowest optical mode at Γ is 60 cm⁻¹, with 45% of its kinetic energy on Bi, 35% on K (19% on K1 and 14% on K2) and 21% on O (13% on O4); and the lowest mode of the waves that double the cell, at q = (1/2, 1/2, 0), is 27 cm⁻¹, moving the atoms mostly along c, with 45% of its kinetic energy on Bi, 35% on K (18% on K3 and 12% on K1) and 20% on O. Under 40 cm⁻¹ the fit can be off by tens of cm⁻¹, and can hide a weak instability. A mode can be low because its atoms are heavy, so these shares needn't show which atom is held most loosely.", "At 300 K its phonons are strongly damped. Heat then also shifts their frequencies, which is left out, and can change the value by a third or more.", "A separate calculation of its harmonic spectrum, by frozen waves, found no imaginary mode at its own wavevectors."]}, "run_times": {"this_property": ["Drawing of randomly displaced supercells: 2 s on 4 vCPUs (AMD EPYC).", "r²SCAN single point, 138 runs: from 5 s (64 atoms, 4 k-points) to 36 s (80 atoms, 12 k-points) on 16 vCPUs (AMD EPYC), summing to 34 min.", "r²SCAN single point, 8 runs (48 atoms, 6 k-points): 22 to 26 s each on 4 vCPUs (AMD EPYC), summing to 3.2 min.", "r²SCAN DFPT permittivity and Born charges with their ground state (16 atoms, 60 k-points, further k-points of its own for the field's response): 33 s on 16 vCPUs (AMD EPYC).", "phono3py and FourPhonon, phonon Boltzmann transport with three-phonon scattering and randomly sampled four-phonon processes, after a fit of force constants to given forces (16 atoms, 441 three-phonon q-points): 13 min on 16 vCPUs (AMD EPYC).", "Together these used 13 vCPU-hours."]}}